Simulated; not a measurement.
{"formula": "Mg8B5N10I", "space_group": "Imma", "property": "point defect", "of": {"defect": "C on N's site", "site": ["N", "16j", 0.1431, 0.1152, 0.0972]}, "method": {"name": "DD-RSH-CAM supercell at one k-point, with the atoms held where r²SCAN left them after a search in PBEsol, and corrected for its size, with a higher spin's energy counted from its closed shell's by a second code", "program": "VASP 6.6.1, with our DFT code for the band gap and the permittivities, our DFT code for the energy of a higher spin against its closed shell, and pydefect 0.10.1 for the correction", "known_error": "Four deep acceptors' levels were 0.4 to 1.2 eV deeper than measured. None of those checks against measurement had a state whose energy was counted from its closed shell's by a second code, as one is here."}, "notes": ["VASP then ran DD-RSH-CAM on three of the defect's structures and on the perfect cell, with the atoms held. Those are the states that were stable in r²SCAN or might become so, and the hybrid hasn't tested any other charge. The valence-band top is the perfect cell's highest level, moved by r²SCAN's step from its k-point to the true top, and the gap of 5.4 eV is DD-RSH-CAM's by our DFT code. These values leave out spin–orbit coupling, which hardly changes the ground state's gap. DD-RSH-CAM's share of exact exchange falls from 100% at short range to 31% at long range, which is the inverse of the crystal's electronic permittivity, and is half way between at 0.4 Å.", "The remaining notes are on the crystal's structure and ground state.", "The gap in r²SCAN is typically 20 to 30% too narrow, by our tests."], "caution": "Some of these results are doubtful; see the notes after them.", "values": {"host_band_gap_eV": 5.37, "stable_charges": [1, 0, -1], "transition_levels": [{"charges": "+1/0", "above_valence_band_eV": 1.51, "below_conduction_band_eV": 3.86}, {"charges": "0/-1", "above_valence_band_eV": 3.11, "below_conduction_band_eV": 2.26}]}, "structure": {"cell": {"a": 9.347, "b": 13.526, "c": 11.18}, "sites": [["Mg", "8f", 0.2487, 0, 0], ["Mg", "8g", 0.25, 0.0657, 0.25], ["Mg", "8g", 0.25, 0.6452, 0.25], ["Mg", "8i", 0.2039, 0.25, 0.0252], ["B", "4e", 0, 0.25, 0.8463], ["B", "8h", 0, 0.0443, 0.6481], ["B", "8h", 0, 0.1138, 0.0994], ["N", "8i", 0.1425, 0.25, 0.8492], ["N", "16j", 0.1424, 0.0432, 0.65], ["N", "16j", 0.1431, 0.1152, 0.0972], ["I", "4e", 0, 0.25, 0.4031]], "relaxed_in": "r²SCAN", "starting_structure": "a measured one from the Crystallography Open Database"}, "ground_state": {"method": "r²SCAN", "program": "our DFT code", "energy_above_hull_meV_per_atom": 13, "magnetic_order": "none"}, "notes_on_the_results": {"notes": ["Charges from +1 to −1 were calculated, in a supercell of 96 atoms whose images lie 9.9 Å apart. There, at one mean-value k-point, away from Γ, VASP relaxed ten defect structures with PBEsol, and then, with r²SCAN, the best at each charge that the defect held. A relaxation stops, often at its first step in the second functional, once it is predicted to gain under 4 meV more in the first or 8 meV in the second, and that gain is counted. One that runs out of steps may have up to 50 meV left. The size correction (after Kumagai and Oba) uses a static permittivity of 5.2 to 7.2 by axis. Of three sites it is on the one that is lowest at a charge of −1, by 0.22 and 0.47 eV in PBEsol. Its other charges were started only there, and on another site its levels may differ.", "As the Fermi level rises through the gap, the defect's charge goes from +1 to 0, then −1. (+1/0) lies 1.51 eV above the valence-band top and 3.86 eV below the conduction-band bottom. (0/−1) lies 3.11 eV above the valence-band top and 2.26 eV below the conduction-band bottom.", "At a charge of −1, it has 1 B at 1.40 Å and 3 Mg at 2.07 to 2.13 Å, where N had 1 B at 1.34 Å and 3 Mg at 2.07 to 2.14 Å. At a charge of 0, with one unpaired electron and 64% of the atoms' spin on one C, it has 1 B at 1.44 Å and 3 Mg at 2.15 to 2.25 Å, where N had 1 B at 1.34 Å and 3 Mg at 2.07 to 2.14 Å. At a charge of +1, with two unpaired electrons and 59% of the atoms' spin on one C, it has 1 B at 1.46 Å and 2 Mg at 2.26 Å, where N had 1 B at 1.34 Å and 2 Mg at 2.08 Å.", "Where a closed shell's last filled and first empty orbitals lay close in energy and were at least partly localised, our DFT code relaxed it in r²SCAN both without spin and as a triplet. For the charge of +1, where they lay 0.21 eV apart, the triplet was then relaxed in VASP too, and there it lies 0.46 eV lower than the closed shell, and so takes its place. Our DFT code then ran DD-RSH-CAM on both spins, each held at its own structure in r²SCAN. The higher spin's energy is VASP's for the closed shell plus our DFT code's difference, and its atoms' spins are our DFT code's, by Hirshfeld's partition. In DD-RSH-CAM the triplet at +1 is 0.93 eV lower than the closed shell, and takes its place. No state with opposed spins and no net moment was sought.", "At a charge of +1, DD-RSH-CAM leaves a force of 1.7 eV/Å, net of any in the perfect cell, on an atom, so that state might gain up to some tenths of an eV by relaxing.", "Each charge's spin was chosen at a k-point that splits degenerate levels, and in PBEsol unless another came close there or a triplet was run as above, so a higher one may be the true one. Only the nearest neighbours are listed, so longer bonds may be left out."]}, "run_times": {"this_property": ["Our DFT code, r²SCAN DFPT permittivity and Born charges with their ground state (48 atoms, 16 k-points, further k-points of its own for the field's response): 1.8 min on 16 vCPUs (Intel Xeon).", "Our DFT code, RPA@r²SCAN dielectric matrix at one q-point with its ground state (48 atoms, 1 k-point, 2,948 empty bands, 100 eV screening cutoff): 2.1 min on 16 vCPUs (AMD EPYC).", "Our DFT code, DD-RSH-CAM single point (48 atoms, 2×2×2 k-mesh): 5.3 min on 16 vCPUs (Intel Xeon).", "Our DFT code, HSE06 single point (48 atoms, 2×2×2 k-mesh): 2.1 min on 16 vCPUs (Intel Xeon).", "Our DFT code, r²SCAN single point with band energies (48 atoms, 3×3×3 k-mesh, bands at 4 k-points): 8 s on 16 vCPUs (AMD EPYC).", "Our DFT code, r²SCAN DFPT Γ-point phonons, permittivity and Born charges with their ground state (48 atoms, 16 k-points, further k-points of its own for the field's response): 1.8 min on 16 vCPUs (AMD EPYC).", "pydefect, finite-size charge corrections, 14 runs: 2 to 4 s each on 4 vCPUs, summing to 43 s.", "Our DFT code, r²SCAN relaxation of a supercell's atoms, to compare its spins, 2 runs (96 atoms, 1 k-point): 70 s (2 steps) and 12 min (spin-polarised, 4 steps) on 4 vCPUs (Intel Xeon).", "Our DFT code, DD-RSH-CAM single point of a supercell, to compare its spins, 2 runs (96 atoms, 1 k-point): 32 min (spin-polarised) and 51 min on 4 vCPUs (Intel Xeon).", "Its runs, timed or not, include those on the perfect crystal, and the semilocal search for the defect's structures."]}}